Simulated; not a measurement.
{"formula": "SrHf2F11", "space_group": "Ibam", "property": "electric field gradients and quadrupole couplings", "method": {"name": "r²SCAN", "program": "dft", "known_error": "In our tests on 74 crystals, none a known magnet or with a U, 83 quadrupole couplings lay typically 10% from the measured ones, but small ones can be far off, and in four salts with nearly degenerate d orbitals Fe's Mössbauer splittings were mostly 1.6 to 3 times too large."}, "notes": ["The gradients are for atoms at rest. Vzz is the tensor's principal value of largest size. A coupling is the size of eQVzz/h, for the isotope's tabulated quadrupole moment Q (Stone, IAEA, INDC(NDS)-0833, 2021). A site's number counts its element's sites in the structure's order.", "Spin–orbit coupling is left out, which can move the gradients at and beside Hf. In our tests it moved some heavy elements' by next to nothing, and Bi's in Bi₂Se₃ by over half.", "The gradients are those of the magnetic state, whose order, uneven filling of the orbitals or slight distortion can give a site a gradient or an asymmetry that the structure's symmetry forbids. Where it makes a site's atoms differ, the largest is given. An NQR line leaves out the hyperfine field of that order, which would split it.", "The remaining notes are on the crystal's structure and ground state.", "r²SCAN can give a metal moments that are too large, or that the real one lacks, and can choose the wrong order."], "caution": "Some of these results are doubtful; see the notes after them.", "structure": {"cell": {"a": 7.792, "b": 10.262, "c": 11.291}, "sites": [["Sr", "4a", 0, 0, 0.25], ["Hf", "8j", 0.1317, 0.3214, 0], ["F", "4d", 0.5, 0, 0], ["F", "8j", 0.1312, 0.718, 0], ["F", "16k", 0.1021, 0.1887, 0.1304], ["F", "16k", 0.2421, 0.0805, 0.374]], "relaxed_in": "r²SCAN", "starting_structure": "a calculated one from the Alexandria database"}, "values": {"sites": {"Sr": {"Vzz_1e21_V_per_m2": 2.31, "asymmetry": 0.2, "isotope": "87Sr", "quadrupole_coupling_size_MHz": 17.0, "highest_NQR_line_MHz": 2.83}, "Hf": {"Vzz_1e21_V_per_m2": 21.0, "asymmetry": 0.78, "Vzz_axis": "towards a neighbouring F", "isotope": "177Hf", "quadrupole_coupling_size_MHz": 1715, "highest_NQR_line_MHz": 343}, "F1": {"Vzz_1e21_V_per_m2": 9.1, "asymmetry": 0.08}, "F2": {"Vzz_1e21_V_per_m2": 8.4, "asymmetry": 0.07}, "F3": {"Vzz_1e21_V_per_m2": -4.54, "asymmetry": 0.43}, "F4": {"Vzz_1e21_V_per_m2": 3.83, "asymmetry": 0.7}}}, "ground_state": {"method": "r²SCAN", "program": "dft", "energy_above_hull_meV_per_atom": 94, "magnetic_order": "ferromagnetic", "kind_of_order_is_decided_in_this_method": false}, "notes_on_the_results": {"notes": ["At Sr, F1, F2, F3 and F4, a coarser mesh of k-points may change the gradient by up to a quarter, or by 0.04 × 10²¹ V/m² where it is small.", "The remaining notes are on the crystal's structure and ground state.", "The magnetic order is undecided, since a rougher run with opposed spins, which are slight within the atomic spheres, ended near or below parallel spins and wasn't followed up.", "The ground state's Fermi level lies about 0.1 eV below a gap of about 7.5 eV, with 2 holes between them for every 28 atoms. The crystal's carriers and moments are those of holes in its anions' p bands. A functional without exact exchange spreads such holes too far, and so can a hybrid on the same symmetric structure. A real crystal would probably trap them, on single anions or in bonds between two, and not be a magnetic metal."]}, "run_times": {"this_property": ["r²SCAN single point with electric field gradients, 2 runs (28 atoms, spin-polarised): 46 s (144 k-points) and 75 s (256 k-points) on 16 vCPUs (AMD EPYC)."]}}